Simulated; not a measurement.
{"film": "amorphous In–Ga–Zn oxide (In:Ga:Zn = 4:1:1)", "defect": "one added H", "method": "Plane-wave PAW DFT in VASP 6.6.1, with the potentials In_d, Ga_d_GW, Zn, O and H, at 450 eV, in a periodic amorphous cell of about 72 metal atoms, made self-consistent at the one k-point (¼, ¼, ¼). Each run begins with a rough one in PBEsol, which in a charged cell gives a BRMIX warning, as it starts from neutral atoms. Every run is a single point at a structure that r²SCAN relaxed in our DFT code, in a cell that a learned potential had quenched. A defect's structure is a minimum from a search about one site. It needn't be the lowest there, nor its charge the stable one. The cell has one defect for about 100 O, and a uniform background cancels any charge. Its O are matched to the perfect film's by the least movement, which also names any vacant site, and a distance from the defect is from the nearest of that site and its H. r²SCAN and LAK are meta-GGAs, and HSE06 is a screened hybrid. A shift is a core electron's binding energy, as XPS sees it, less its element's mean in the perfect cell. An initial-state shift has no hole, and is that of the depth of r²SCAN's 1s level, for the metals too. A shift with the hole comes from the cost in total energy of taking an electron from one atom's O 1s, In 3d, Ga 2p or Zn 2p shell and out of the cell, while the valence electrons relax, without spin, and the atoms and the other core electrons are held. That cost less the 1s level's depth is set against its mean over eight O, or two atoms of that metal, drawn at random from the perfect cell, and the difference is added to the initial-state shift. A defect's cell is aligned with the perfect one on the levels of the half of the atoms that lie furthest from the defect. The atoms described are any hydroxyl's O, the nearest metal to any H on metal and, where electrons are trapped, the nearby metal or pair of metals whose spheres gain most s electrons in r²SCAN. Beside an H, those must also match the metals that hold the electrons in our DFT code. If that leaves no O or no metal, the most changed one is added, which is that within 4 Å whose 1s level the defect moves most, up or down. In, Ga and Zn count as bonded to O within 2.65, 2.35 and 2.5 Å, and to H within 2.45, 2.2 and 2.25, and H to O within 1.3.", "film's_making": "The film is modelled by 7 cubic, periodic and stoichiometric cells of 174 atoms, with no surface and no hydrogen of their own. A learned potential cooled each from a melt, at 10 K/ps from 1,900 to 700 K, at no pressure. 1 more of this film's cells was dropped for beginning to crystallise. r²SCAN relaxed the cells to zero pressure, though a cube keeps a shear stress of about 1 GPa, and aged them: it put a vacancy (neutral, and +2) or a proton at each O, or a hydride beside each metal atom, relaxed, undid that and relaxed again, and kept any form that was over 0.04 eV lower with no O–O or metal–metal bond. A wider search can still find lower ones. A sputtered or ALD film isn't made so, and its structure may differ.", "known_errors": "An initial-state shift can have the wrong sign beside a defect: in our first 450 or so defects, r²SCAN's hole added 0.4 to 1.0 eV at a hydroxyl, and took 0.3 to 1.0 eV from a metal with trapped electrons, 0.2 ± 0.1 from a hydride's metal and 0.1 ± 0.2 from an O beside a vacancy. Beside a charged defect that was alone, with no free carriers, the shifts would be roughly 0.2 eV higher for each positive charge and lower for each negative one, which can be 100% of them, and that isn't added. The few drawn atoms leave the zero of the shifts with a hole unsure by about 0.04 eV, or 8% of a shift of 0.5 eV. In five defects' cells, a cutoff of 600 eV or four k-points moved r²SCAN's shifts by at most 0.01 eV, or 2% of their mean size. Between gases, such shifts were within about 5% of those of PySCF with all electrons, though each metal had only two or three gases. No larger cell was tried, and no second code has repeated a film.", "lab_check": "Against hydroxyls' measured O 1s shifts in eight crystalline hydroxides and oxyhydroxides, r²SCAN's were 14% (0.16 eV) off on average, mostly too small, which passes our bar of 25%. LAK's and HSE06's were 12% off. In amorphous InGaZnO₄, ZnGa₂O₄ and ZnAl₂O₄, seven separations of O 1s from a metal's line, less the same in that metal's own oxide, were 92% (0.23 eV) off in r²SCAN, which misses that bar, though the sources themselves scatter by 0.1 to 0.3 eV. The shifts of metal–metal bonds in GaSe and InSe had the right sign and were 33% too small, but are too few for a test. No shift at a vacancy or a hydride was checked.", "series": "XPS shifts: added H atoms in amorphous In–Ga–Zn oxide (In:Ga:Zn = 4:1:1)", "cell": {"name": "cell 6, site 143", "atoms_with_no_defect": "In48 Ga12 Zn12 O102", "side_Å": 13.17, "film's_density_g/cm³": 6.37}, "charge": "+1", "hydrogen_is": "a hydroxyl", "atoms_within_4_Å_of_the_defect_or_described_below,_by_their_numbers_in_this_cell,_xyz_in_Å": "H 174: 0.00 0.00 0.00; O 94: -0.03 0.10 -0.98; O 167: -0.21 0.06 1.82; Ga 59: 0.54 1.73 1.85; In 36: -2.11 -0.54 -1.41; O 79: -0.20 2.69 0.46; In 1: 1.80 0.00 -2.13; O 103: -2.71 -1.13 0.55; In 41: 0.20 2.51 -1.66; O 87: -2.56 1.43 -1.01; O 160: 0.03 -2.96 0.99; O 90: 2.37 1.32 1.85; O 132: 2.39 1.88 -1.28; In 13: 0.45 -1.88 2.72; In 8: -2.22 -0.11 2.50; O 143: 3.33 -0.90 -0.84; O 144: 1.35 -1.85 -2.94; O 81: 0.56 1.28 -3.48; In 31: -2.03 -3.05 1.07; O 123: -1.75 -3.16 -1.26; In 44: 3.77 1.02 0.22; O 82: -1.55 -1.28 -3.37; O 162: 2.56 -2.09 2.20", "about_this_form": ["This form is a minimum in r²SCAN, but not in HSE06. Relaxing it in HSE06 in our DFT code led to another structure, with a move of 0.6 Å. All values here, HSE06's included, are at r²SCAN's structure.", "The film doesn't go back once this defect is undone, so its changes include a lasting rearrangement."], "atoms": [{"line": "O 1s of atom 94", "is": "a hydroxyl's O", "neighbours_(and_how_many_O_each_metal_has)": "In at 2.16 Å (6 O), In at 2.23 Å (5 O), In at 2.51 Å (6 O); H at 0.988 Å", "from_the_defect_Å": 0.99, "in_the_perfect_film": "Ga at 1.92 Å (4 O), In at 2.13 Å (6 O), In at 2.30 Å (6 O), In at 2.34 Å (6 O)", "moved_from_there_Å": 0.41, "initial-state_shift_in_r²SCAN_eV": 0.73, "of_which_the_change_from_the_perfect_film_eV": 0.52, "shift_with_the_hole_eV": {"r²SCAN": 1.31, "LAK": 1.47, "HSE06": 1.32}}, {"line": "Ga 2p of atom 59", "is": "the most changed metal within 4 Å", "neighbours": "O at 1.82, 1.85, 1.88 and 1.90 Å; nearest metal Zn at 2.90 Å", "from_the_defect_Å": 2.59, "in_the_perfect_film": "O at 1.79, 1.85, 1.89 and 1.92 Å; nearest metal In at 3.05 Å", "moved_from_there_Å": 1.14, "initial-state_shift_in_r²SCAN_eV": 0.36, "of_which_the_change_from_the_perfect_film_eV": 0.31, "shift_with_the_hole_eV": {"r²SCAN": 0.37, "LAK": 0.37, "HSE06": 0.37}}], "other_atoms_within_4_Å": {"columns": "the atom (and its neighbours), its distance from the defect in Å, its initial-state shift in r²SCAN, and the change in that from the perfect film, in eV", "rows": ["O 167 (In2Ga) 1.83 0.04 0.34", "In 36 (5 O, was 6 O) 2.60 0.01 0.23", "O 79 (InGa2) 2.74 0.62 0.37", "In 1 (6 O) 2.79 0.10 0.11", "O 103 (In4) 2.99 -0.07 0.20", "In 41 (6 O) 3.02 0.59 0.28", "O 87 (In3) 3.10 -0.55 0.02", "O 160 (In2Zn) 3.12 -0.48 0.28", "O 90 (In3Ga) 3.29 0.65 0.15", "O 132 (In5) 3.30 0.33 0.19", "In 13 (6 O) 3.34 -0.26 0.19", "In 8 (5 O) 3.35 0.33 0.29", "O 143 (In3Zn2) 3.55 0.10 0.15", "O 144 (In3Zn) 3.73 0.53 0.15", "O 81 (In4) 3.75 0.21 0.07", "In 31 (6 O) 3.82 -0.04 0.04", "O 123 (In2Ga, was In3) 3.83 -0.25 0.28", "In 44 (6 O) 3.91 -0.14 0.18", "O 82 (In3) 3.92 0.34 0.37", "O 162 (In4) 3.97 -0.10 0.07"]}, "initial-state_shifts_in_r²SCAN_of_the_cell's_101_O_other_than_a_hydroxyl's": {"mean_change_from_the_perfect_film_of_the_13_within_4_Å_eV": 0.21, "greatest_eV": {"here": 0.69, "at_the_same_sites_in_the_perfect_film": 0.69}, "number_over_+0.8_eV": {"here": 0, "at_the_same_sites_in_the_perfect_film": 0}}, "rough_addition_to_the_shifts_beside_the_defect_if_it_were_alone,_with_no_background_or_free_carriers,_as_a_point_charge_in_the_film's_calculated_static_permittivity_eV": 0.18, "mean_seconds_for_one_hole_on_16_vCPUs,_with_the_last_two_starting_from_r²SCAN's_orbitals": {"the start in PBEsol": 218, "r²SCAN": 364, "LAK": 434, "HSE06": 2247}, "run_times": ["r²SCAN ground state, with core levels and field gradients, in VASP, 2 runs (174 to 175 atoms): 702 to 996 s each on 16 vCPUs (AMD EPYC).", "single points with a core hole in r²SCAN, then LAK, then HSE06, in VASP, 2 runs (175 atoms): 3,081 to 3,447 s each on 16 vCPUs (AMD EPYC, Intel Xeon).", "LAK ground state, with core levels and field gradients, in VASP (175 atoms): 932 s on 16 vCPUs (AMD EPYC).", "HSE06 ground state, with core levels and field gradients, in VASP (175 atoms): 4,488 s on 16 vCPUs (AMD EPYC)."]}